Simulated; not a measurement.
{"formula": "Na2LiPuCl6", "space_group": "R3", "property": "magnetic ground state among collinear orders", "method": {"name": "r²SCAN+U (U = 1 eV on Pu)", "program": "dft", "known_error": "Our tests don't give its error for the magnetic order of a compound of Np or Pu, and it can choose the wrong order, or give one to a crystal that really has none."}, "notes": ["The moments are spins alone, and a site's is that within a sphere whose radius is about 0.4 of its atom's shortest bond.", "The values with spin–orbit coupling rest on a further run, with no atom moved and the spins started along c. All the others leave it out. A small change in an actinide's spin doesn't show that the coupling matters little.", "The moments on plutonium are the spins alone, without the orbital moment, which opposes the spin and is usually as large or larger. The real moments on plutonium, and their order, may be quite different, or they may vanish. With five 5f electrons plutonium's real moment is about 1 μB at most, and with six it is zero, so a larger spin here doesn't mean a larger real moment.", "With spin–orbit coupling a gap in r²SCAN+U is usually too narrow, so it needn't be nearer the real one than the gap without."], "caution": "Some of these results are doubtful; see the notes after them.", "values": {"magnetic_order": "ferromagnetic", "kind_of_order_is_decided_in_this_method": false, "net_moment_μB_per_formula_unit": 5.0, "magnetisation_T": 0.23, "site_moments_μB": {"Pu": 4.71}, "with_spin_orbit": {"sizes_of_spin_moments_μB": {"Pu": 4.54}, "net_spin_moment_μB_per_formula_unit": 4.85}, "without_it_on_the_same_k_points": {"sizes_of_spin_moments_μB": {"Pu": 4.71}, "net_spin_moment_μB_per_formula_unit": 5.0}}, "structure": {"cell": {"a": 6.89, "c": 18.507}, "sites": [["Na", "3a", 0, 0, 0], ["Na", "3a", 0, 0, 0.4974], ["Li", "3a", 0, 0, 0.2035], ["Pu", "3a", 0, 0, 0.6975], ["Cl", "9b", 0.0369, 0.6931, 0.2701], ["Cl", "9b", 0.0441, 0.3571, 0.7733]], "relaxed_in": "r²SCAN+U (U = 1 eV on Pu)", "starting_structure": "a calculated one from the Alexandria database"}, "ground_state": {"method": "r²SCAN+U", "program": "dft", "energy_above_hull_meV_per_atom": 30}, "notes_on_the_results": {"notes": ["The lowest orders that were compared lie within 1 meV per magnetic atom of each other, so in this method the crystal would order only below about 10 K, if at all, unless other pairs of spins couple more strongly.", "The magnetic order is undecided, since the lowest states are too close to rank with confidence. One of them has opposed spins and no net moment, and the values are for another.", "This is the lowest state found from eight collinear starts. With the full k-points, and relaxed only where that promised a gain, the best other state, in which the share of Pu–Pu pairs that are opposed is all at 6.88 Å and 1/3 at 7.34 Å, lies within 0.1 meV per Pu of it.", "An order of the f orbitals strains the crystal by up to 0.2% and shifts atoms by up to 0.02 Å, which is averaged out in the structure that is given. Before that averaging, Pu has 6 Cl at 2.71 to 2.77 Å.", "The electrons with a U may settle in several states, and this is the lowest that a search found in this cell. The orbitals with a U have less symmetry than the starting structure, and the atoms were free to follow. A run that starts from free atoms' orbitals, with high parallel spins, ends instead in another insulating state. That lies 5 meV per atom above the lowest state that a search of the orbitals finds, with both on a starting guess that a learned potential had relaxed and DFT hadn't."]}}